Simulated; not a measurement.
{"formula": "Cu", "space_group": "Fm-3m", "property": "dilute substitutional solute", "of": {"solute": "Ag"}, "method": {"name": "r²SCAN supercell, relaxed in a fixed cell and corrected for its strain", "program": "dft", "known_error": "In pure non-magnetic metals, plain r²SCAN missed 22 measured heats of solution by 0.13 eV on average and up to 0.5, 32 changes of volume by 0.6 Å³ and up to 3.8, with transition metals' the worst, and 18 bindings with a vacancy by 0.07 eV and up to 0.2, and all three heats at saturation were 0.3 to 0.7 eV too high."}, "notes": ["One atom of Ag took the place of one of Cu in a supercell of 64 atoms that repeats every 10.1 Å, and the atoms were relaxed in the fixed cell.", "No site between the atoms was calculated. Each relaxation kept its starting symmetry, so a lower form with less would have been missed. Zero-point motion and the entropy of vibrations are left out."], "caution": "The crystal's structure or ground state is in some doubt; see the notes after the results.", "values": {"replaces": "Cu", "heat_of_solution_from_its_element_eV": 0.56, "heat_of_solution_at_saturation_eV": 0.56, "change_of_volume_Å3_per_solute_atom": 6.3, "strongest_binding_with_a_neighbouring_vacancy_eV": 0.16}, "structure": {"cell": {"a": 3.577}, "sites": [["Cu", "4a", 0, 0, 0]], "relaxed_in": "r²SCAN", "starting_structure": "a measured one from the Crystallography Open Database"}, "ground_state": {"method": "r²SCAN", "program": "dft", "energy_above_hull_meV_per_atom": 0, "magnetic_order": "none"}, "notes_on_the_results": {"notes": ["Its heat of solution is 0.56 eV, counted from fcc Ag (space group Fm-3m). None of the compounds of Ag that were calculated would form first, so the heat at saturation is the same. The higher that is, the less dissolves.", "Relaxing moves the nearest atoms: 12 Cu by 0.06 Å outwards on average. By the cell's stress and the host's bulk modulus, each atom of Ag would swell the crystal by 6.3 Å³, or 55% of a mean atom's volume. For the fixed cell's strain, 0.02 eV has been taken off its energy there. The Ag has next to no moment.", "Its binding energy with a vacancy of Cu at 2.53 Å is 0.16 eV, so they attract. There the Ag moves 0.15 Å towards the empty site. That is counted from the solute and the vacancy in cells of their own, with every cell corrected for its strain.", "The remaining notes are on the crystal's structure and ground state.", "Only estimates put some other structures of this formula higher, so one may still be lower. They rest partly on a stored DFT result in the DFT code's r²SCAN+rVV10, shifted by a fit to the scale of the DFT code's r²SCAN, and partly on structures that a learned potential relaxed, and DFT didn't."]}, "run_times": {"this_property": ["Choice of a supercell: 6 s on 16 vCPUs (AMD EPYC).", "r²SCAN single point, 3 runs (1 atom, 24×24×24 k-mesh): 4 to 5 s each on 4 vCPUs (AMD EPYC), summing to 14 s.", "r²SCAN single point, 7 runs: from 35 s (63 atoms, 3×3×3 k-mesh, spin-polarised) to 5.0 min (63 atoms, 6×6×6 k-mesh) on 16 vCPUs (AMD EPYC), summing to 12 min.", "r²SCAN relaxation in a fixed cell, 6 runs (3×3×3 k-mesh): from 21 s (64 atoms, 4 steps) to 85 s (63 atoms, 5 steps) on 16 vCPUs (AMD EPYC), summing to 4.3 min.", "Together these used 4.4 vCPU-hours.", "Its runs, timed or not, include those on the perfect crystal, but not any shared ones behind its elements' energies and its competing phases."]}}